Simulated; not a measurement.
{"formula": "C12H16Cl4N2O6Pd", "space_group": "P-1", "property": "electric field gradients and quadrupole couplings", "method": {"name": "r²SCAN+rVV10", "program": "dft", "known_error": "In our tests on 74 crystals, 83 quadrupole couplings of various elements lay typically 10% from the measured ones, and within 25% four times in five, though small ones can be far off."}, "notes": ["The gradients are for atoms at rest. Vzz is the tensor's principal value of largest size. A coupling is the size of eQVzz/h, for the isotope's tabulated quadrupole moment Q (Stone, IAEA, INDC(NDS)-0833, 2021). A site's number counts its element's sites in the structure's order.", "Our tests had no ²H, and no ¹⁴N in a molecule. Where water or a CH₃, NH₃ or NH₄ group turns, a measured coupling is an average, and can be far smaller."], "caution": "Some of these results are doubtful; see the notes after them.", "structure": {"cell": {"a": 6.945, "b": 8.378, "c": 8.64, "alpha": 85.4, "beta": 71.99, "gamma": 67.14}, "sites": [["N", "2i", 0.4534, 0.1721, 0.7878], ["H", "2i", 0.0432, 0.5503, 0.7945], ["H", "2i", 0.1753, 0.0462, 0.6041], ["H", "2i", 0.3181, 0.7248, 0.712], ["H", "2i", 0.3456, 0.6875, 0.5298], ["H", "2i", 0.383, 0.4136, 0.8831], ["H", "2i", 0.3525, 0.4085, 0.3757], ["H", "2i", 0.4076, 0.8812, 0.1752], ["H", "2i", 0.4849, 0.0689, 0.3025], ["Pd", "1a", 0, 0, 0], ["C", "2i", 0.0888, 0.3068, 0.6903], ["C", "2i", 0.1138, 0.6227, 0.3616], ["C", "2i", 0.1439, 0.4133, 0.7698], ["C", "2i", 0.2191, 0.1308, 0.6627], ["C", "2i", 0.3292, 0.3414, 0.819], ["C", "2i", 0.4046, 0.0658, 0.713], ["O", "2i", 0.1781, 0.7186, 0.4124], ["O", "2i", 0.2089, 0.4535, 0.3466], ["O", "2i", 0.4235, 0.698, 0.6036], ["Cl", "2i", 0.1177, 0.1211, 0.1663], ["Cl", "2i", 0.2948, 0.7389, 0.9832]], "relaxed_in": "r²SCAN+rVV10", "starting_structure": "a measured one from the Crystallography Open Database"}, "values": {"sites": {"N": {"Vzz_1e21_V_per_m2": 1.67, "asymmetry": 0.22, "isotope": "14N", "quadrupole_coupling_size_MHz": 0.823, "highest_NQR_line_MHz": 0.662}, "H1": {"Vzz_1e21_V_per_m2": 2.69, "asymmetry": 0.04, "isotope": "2H", "quadrupole_coupling_size_MHz": 0.186, "highest_NQR_line_MHz": 0.142}, "H2": {"Vzz_1e21_V_per_m2": 2.8, "asymmetry": 0.04, "isotope": "2H", "quadrupole_coupling_size_MHz": 0.193, "highest_NQR_line_MHz": 0.147}, "H3": {"Vzz_1e21_V_per_m2": 3.89, "asymmetry": 0.1, "isotope": "2H", "quadrupole_coupling_size_MHz": 0.269, "highest_NQR_line_MHz": 0.208}, "H4": {"Vzz_1e21_V_per_m2": 3.31, "asymmetry": 0.13, "isotope": "2H", "quadrupole_coupling_size_MHz": 0.228, "highest_NQR_line_MHz": 0.179}, "H5": {"Vzz_1e21_V_per_m2": 2.73, "asymmetry": 0.06, "isotope": "2H", "quadrupole_coupling_size_MHz": 0.189, "highest_NQR_line_MHz": 0.144}, "H6": {"Vzz_1e21_V_per_m2": 2.0, "asymmetry": 0.12, "isotope": "2H", "quadrupole_coupling_size_MHz": 0.139, "highest_NQR_line_MHz": 0.108}, "H7": {"Vzz_1e21_V_per_m2": 2.78, "asymmetry": 0.12, "isotope": "2H", "quadrupole_coupling_size_MHz": 0.192, "highest_NQR_line_MHz": 0.15}, "H8": {"Vzz_1e21_V_per_m2": 2.79, "asymmetry": 0.06, "isotope": "2H", "quadrupole_coupling_size_MHz": 0.192, "highest_NQR_line_MHz": 0.147}, "Pd": {"Vzz_1e21_V_per_m2": null}, "C1": {"Vzz_1e21_V_per_m2": 3.42, "asymmetry": 0.35}, "C2": {"Vzz_1e21_V_per_m2": 3.55, "asymmetry": 0.69}, "C3": {"Vzz_1e21_V_per_m2": 3.51, "asymmetry": 0.28}, "C4": {"Vzz_1e21_V_per_m2": 3.48, "asymmetry": 0.22}, "C5": {"Vzz_1e21_V_per_m2": -3.6, "asymmetry": 0.76}, "C6": {"Vzz_1e21_V_per_m2": -3.42, "asymmetry": 0.84}, "O1": {"Vzz_1e21_V_per_m2": -14.1, "asymmetry": 0.18, "isotope": "17O", "quadrupole_coupling_size_MHz": 8.73, "highest_NQR_line_MHz": 2.6}, "O2": {"Vzz_1e21_V_per_m2": 12.2, "asymmetry": 0.1, "isotope": "17O", "quadrupole_coupling_size_MHz": 7.58, "highest_NQR_line_MHz": 2.27}, "O3": {"Vzz_1e21_V_per_m2": -13.8, "asymmetry": 0.75, "isotope": "17O", "quadrupole_coupling_size_MHz": 8.52, "highest_NQR_line_MHz": 2.35}, "Cl1": {"Vzz_1e21_V_per_m2": 17.8, "asymmetry": 0.09, "Vzz_axis": "towards a neighbouring Pd", "isotope": "35Cl", "quadrupole_coupling_size_MHz": 35.1, "highest_NQR_line_MHz": 17.6}, "Cl2": {"Vzz_1e21_V_per_m2": 17.9, "asymmetry": 0.11, "Vzz_axis": "towards a neighbouring Pd", "isotope": "35Cl", "quadrupole_coupling_size_MHz": 35.3, "highest_NQR_line_MHz": 17.7}}}, "ground_state": {"method": "r²SCAN+rVV10", "program": "dft", "energy_above_hull_meV_per_atom": 150, "magnetic_order": "none"}, "notes_on_the_results": {"notes": ["In 10²¹ V/m², Vzz comes out as −18.6 (asymmetry 0.04) at Pd. That isn't given as a value, since it's what is left of large parts that cancel, on which our codes have disagreed.", "By Löwdin's projections, Cl1's p orbital along the axis of Vzz holds 1.65 electrons, and the two across it 1.94 each on average; Cl2's p orbital along the axis of Vzz holds 1.65 electrons, and the two across it 1.94 each on average. These counts move charge from anions to cations, so they compare only between sites with like neighbours, and to about 0.03 electron. In our tests such counts followed large changes of a gradient, but not always those of about 10%.", "Where the asymmetry is near 1, Vzz's sign and axis say little.", "The remaining notes are on the crystal's structure and ground state.", "Its volume ends 5% smaller than in the measured structure from which it began. The calculation leaves out thermal and zero-point expansion.", "In our tests on crystals of molecules, so narrow a gap in r²SCAN+rVV10 was typically 25 to 40% narrower than HSE06's."]}, "run_times": {"this_property": ["r²SCAN+rVV10 single point with electric field gradients (41 atoms, 96 k-points): 18 s on 16 vCPUs (AMD EPYC).", "r²SCAN+rVV10 single point (41 atoms, 96 k-points): 30 s on 16 vCPUs (AMD EPYC).", "Together these used 13 vCPU-minutes."]}}